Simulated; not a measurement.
{"formula": "Sc5Ta", "space_group": "Amm2", "property": "magnetic ground state among collinear orders", "method": {"name": "r²SCAN", "program": "dft", "known_error": "On metals with no moment on V to Ni or in an f shell in our tests, it told rightly whether a magnet has a net moment or is an antiferromagnet in 4 of 7, gave moments to 7 of 18 that have no magnetic order, and made weak magnets' moments several times too large. Its competing phases and elements may have used any of our builds. Put on one zero, their energies agreed within 0.13 meV per atom in nine of ten, but about one magnetic run in fifty ended in another state."}, "notes": ["The moments are spins alone, and a site's is that within a sphere whose radius is about 0.4 of its atom's shortest bond.", "A label such as Sc1 counts that element's sites, in the structure's order.", "The values with spin–orbit coupling rest on a further run, with no atom moved and the spins started along c. All the others leave it out."], "caution": "Some of these results are doubtful; see the notes after them.", "structure": {"cell": {"a": 5.128, "b": 3.165, "c": 17.05}, "sites": [["Sc", "2a", 0, 0, 0], ["Sc", "2a", 0, 0, 0.3283], ["Sc", "2a", 0, 0, 0.6571], ["Sc", "2b", 0.5, 0, 0.2145], ["Sc", "2b", 0.5, 0, 0.8986], ["Ta", "2b", 0.5, 0, 0.5554]], "relaxed_in": "r²SCAN", "starting_structure": "a calculated one from the Alexandria database"}, "values": {"magnetic_order": "ferromagnetic", "kind_of_order_is_decided_in_this_method": false, "net_moment_μB_per_formula_unit": 1.39, "magnetisation_T": 0.12, "site_moments_μB": {"Sc1": 0.08, "Sc2": 0.26, "Sc3": 0.23, "Sc4": 0.16, "Sc5": 0.2, "Ta": -0.09}, "spin_polarisation_at_fermi_level_percent": -4, "with_spin_orbit": {"sizes_of_spin_moments_μB": {"Sc": {"from": 0.07, "to": 0.25}}, "net_spin_moment_μB_per_formula_unit": 1.35}, "without_it_on_the_same_k_points": {"sizes_of_spin_moments_μB": {"Sc": {"from": 0.08, "to": 0.25}}, "net_spin_moment_μB_per_formula_unit": 1.36}, "list_of_orders": [{"order": "parallel spins", "energy_meV_per_magnetic_atom": 0}, {"order": "spins opposed in all of the Sc3–Sc5 pairs at 5.34 Å (0.2 μB on only 3/4 of the Sc)", "energy_meV_per_magnetic_atom": 1.2}, {"order": "no moments", "energy_meV_per_magnetic_atom": 4.9}]}, "ground_state": {"method": "r²SCAN", "program": "dft", "energy_above_hull_meV_per_atom": 108}, "notes_on_the_results": {"notes": ["By their coarse meshes of k-points, the list's energies can be several meV off.", "The polarisation is averaged over about 0.1 eV, and is negative since it favours the minority spin.", "The magnetic order is undecided, since the lowest states are too close to rank with confidence. One of them has opposed spins and no net moment, and the values are for another. DFT often gives a metal weak moments that the real one lacks, so this one's may not be real.", "This is the lowest state found from ten collinear starts. The list's distances and energies, per magnetic atom, are from rougher runs with fewer k-points, on the structure relaxed from parallel spins. With the two compared states relaxed and with the full k-points, the best other state lies 0.8 meV per magnetic atom higher. The atoms that count as magnetic here are 4/5 of the Sc."]}}